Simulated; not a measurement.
{"formula": "Gd3Ni19B10", "space_group": "C2/m", "property": "orbital make-up of the electronic states", "method": {"name": "r²SCAN, with Löwdin's projections of the states", "program": "our DFT code", "known_error": "In our tests on 61 crystals, our DFT code and VASP agreed within 0.05 eV on a centre and 1 point on a share nine times in ten, but another choice of orbitals often changes a share by 10 to 60% of itself, and typically moves a centre by 0.1 eV, or by 0.3 for an early metal's d and 0.7 for a metal's p."}, "notes": ["Our DFT code projects the states on free atoms' orbitals, made orthogonal by Löwdin's method, and our own script averages over energy, so counts and shares are approximate.", "A shell's centre is the mean energy of the middle 80% of its filled states, over all its element's atoms, and its marks are the means around their 10% and 90% points. Its count includes its share of the bonds, so a formally empty shell has one too.", "r²SCAN puts Gd's filled 4f states about 3 eV too high, and its empty ones too low.", "Energies are from the Fermi level, and states are counted down to −12 eV, or −17 for Gd 5d and B 2p. A shell may have gaps between its marks, so its centre is a mean and needn't be a level. Weight in a distant band can pull a mark far out, and the centre too.", "Densities of states are of both spins, and are converged to about 5%, except beside narrow peaks and in dips. Those at the Fermi level are averaged over about 0.1 eV, so beside a steep edge they take in its tail.", "The rest of the states lies in shells that aren't named, such as most elements' outer s, or in no orbital, as between the atoms. Most metals' empty p shells aren't projected on, so their neighbours' counts and shares take in part of that weight.", "The d shell of Gd is wide enough to take in part of the neighbours' states, so its weight in the filled states and at the Fermi level can be too high.", "These states are calculated without spin–orbit coupling, which would split Gd 4f.", "The remaining notes are on the crystal's structure and ground state.", "r²SCAN can choose the wrong magnetic order in a metal."], "caution": "The crystal's structure or ground state is in some doubt; see the notes after the results.", "structure": {"cell": {"a": 13.064, "b": 8.705, "c": 5.746, "beta": 91.42}, "sites": [["Gd", "2a", 0, 0, 0], ["Gd", "4i", 0.3748, 0, 0.6099], ["Ni", "2c", 0, 0, 0.5], ["Ni", "4i", 0.163, 0, 0.6993], ["Ni", "4i", 0.1843, 0, 0.2697], ["Ni", "4i", 0.3784, 0, 0.1227], ["Ni", "8j", 0.0297, 0.2573, 0.6987], ["Ni", "8j", 0.1285, 0.2501, 0.0739], ["Ni", "8j", 0.2182, 0.2631, 0.6991], ["B", "4g", 0, 0.3804, 0], ["B", "8j", 0.1186, 0.1807, 0.4305], ["B", "8j", 0.2453, 0.1032, 0.9737]], "relaxed_in": "r²SCAN", "starting_structure": "a calculated one from the Materials Project"}, "values": {"filled_shells": {"Gd 5d": {"electrons_per_atom": 2.3, "centre_eV": -3.56, "lower_mark_eV": -8.1, "upper_mark_eV": -1.0}, "Gd 4f": {"electrons_per_atom": 7.1, "centre_eV": -4.8, "lower_mark_eV": -4.9, "upper_mark_eV": -4.5}, "Ni 3d": {"electrons_per_atom": 8.8, "centre_eV": -2.44, "lower_mark_eV": -4.5, "upper_mark_eV": -0.9}, "B 2p": {"electrons_per_atom": 2.7, "centre_eV": -4.58, "lower_mark_eV": -7.7, "upper_mark_eV": -1.4}}, "states_at_the_fermi_level_per_eV_per_atom": 0.52, "mean_states_per_eV_per_atom_in_ranges_from_the_fermi_level": {"−1.5 to 0 eV": 1.01, "−0.3 to 0 eV": 0.47, "0 to 0.3 eV": 0.49, "0 to 1.5 eV": 0.41}, "shares_at_the_fermi_level_percent": {"Ni 3d": 68, "B 2p": 17, "Gd 5d": 6, "the rest": 8}, "states_at_the_fermi_level_per_eV_per_atom_of_its_element": {"Gd 5d": 0.34, "Gd 4f": 0.023, "Ni 3d": 0.6, "B 2p": 0.28}}, "ground_state": {"method": "r²SCAN", "program": "our DFT code", "energy_above_hull_meV_per_atom": 20, "magnetic_order": "ferromagnetic", "kind_of_order_is_decided_in_this_method": false}, "notes_on_the_results": {"notes": ["Within 1.5 eV of the Fermi level the density of states, per eV and atom and averaged over about 0.1 eV, is highest (2.13) at the lower end of that range. Within 1.5 eV of the Fermi level it is lowest (0.35) at the upper end of that range.", "The remaining notes are on the crystal's structure and ground state.", "The magnetic order is undecided, since the lowest states are too close to rank with confidence."]}, "run_times": {"this_property": ["Our DFT code, r²SCAN single point with density of states (32 atoms, 150 k-points, 972-point k-mesh for the density of states, spin-polarised): 7.6 min on 16 vCPUs (AMD EPYC)."]}}